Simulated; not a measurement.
{"formula": "CsSbF6", "space_group": "R-3", "property": "point defect", "of": {"defect": "Cs vacancy"}, "method": {"name": "r²SCAN supercell at one k-point, searched from several starting structures in PBEsol, corrected for its size, and set against HSE06's band edges", "program": "VASP 6.6.1, with our DFT code for the band edges and the permittivity, and pydefect 0.10.1 for the correction"}, "notes": ["Charges from +1 to −1 were calculated, in a supercell of 48 atoms whose images lie 9.5 Å apart. There, at one mean-value k-point, away from Γ, VASP relaxed six defect structures with PBEsol, and then, with r²SCAN, the best at each charge that the defect held. A relaxation stops, often at its first step in the second functional, once it is predicted to gain under 4 meV more in the first or 8 meV in the second, and that gain is counted. One that runs out of steps may have up to 50 meV left. The size correction (after Kumagai and Oba) uses a static permittivity of 4.6 to 4.8 by axis.", "The remaining notes are on the crystal's structure and ground state.", "The gap of a halide in r²SCAN is typically 25 to 35% too narrow, by our tests."], "caution": "Some of these results are doubtful; see the notes after them.", "structure": {"cell": {"a": 7.867, "c": 8.088}, "sites": [["Cs", "3a", 0, 0, 0], ["Sb", "3b", 0, 0, 0.5], ["F", "18f", 0.051, 0.2156, 0.6376]], "relaxed_in": "r²SCAN", "starting_structure": "a measured one from the Crystallography Open Database"}, "values": {"stable_charges": null, "transition_levels": null, "formation_energy_with_fermi_level_at_valence_band_top_eV": null, "formation_energy_with_fermi_level_in_mid_gap_eV": null}, "ground_state": {"method": "r²SCAN", "program": "our DFT code", "energy_above_hull_meV_per_atom": 0, "magnetic_order": "none"}, "notes_on_the_results": {"notes": ["The band edges are HSE06's, by our DFT code, 7.9 eV apart. Aligned by the mean electrostatic potential, HSE06's valence-band top lies 1.15 eV below r²SCAN's, and its conduction-band bottom 0.44 eV above r²SCAN's, whose gap is 6.27 eV with the supercell's settings. These values leave out spin–orbit coupling, which hardly changes the ground state's gap. Unless it is said below, a deep level stays put while those edges move, so its depth changes by that edge's shift.", "The defect's levels aren't settled, since at a charge of +1 a run didn't finish or didn't settle.", "The study goes on without counting those runs of the defect, so none of the numbers below is settled. That leaves no calculated state at a charge of +1, though one there may be stable. It may lie far lower, so any formation energy below may be far too high, and any charge beyond those that were calculated is a guess. As the Fermi level rises through the gap, the defect's charge goes from 0 to −1. (0/−1) lies 2.63 eV above the valence-band top and 5.22 eV below the conduction-band bottom: its hole traps itself on a single F (one with 1 Cs and 1 Sb neighbours). That comes from the closed shell's own orbital, counted from the band edge, which avoids the self-interaction that spreads such a carrier. This level moves with that edge, so HSE06's shift is no part of its depth.", "At a charge of −1, its 12 nearest F (at first 3.11 to 3.31 Å away) move about 0.05 Å outwards. At a charge of 0 the defect has the trapped hole. 95% of its orbital is on one F. The F's bond to Sb, of 1.89 Å, lengthens by 0.33 Å, and its bond to Cs, of 3.23 Å, lengthens by 0.42 Å. The F moves 0.34 Å relative to those neighbours.", "Formation energy, not settled: −0.15 eV with the Fermi level in mid-gap (1.15 eV at the valence-band top and −4.07 eV at the conduction-band bottom), under the conditions of growth that favour the defect most, with a chemical potential, counted from the element at 0 K, of −6.75 eV for Cs, in equilibrium with F₂ gas at 1000 K and 1 bar and solid CsSb₂F₁₁ from the Materials Project. Under the conditions that favour it least, it costs 3.68 eV more. Where the energy is below zero, the defect would form until it had moved the Fermi level.", "At a charge of 0 the defect can capture an electron from the conduction-band bottom, which frees 5.22 eV. Its luminescence isn't settled, since its levels aren't, so these numbers are only for information. The atoms then move, by 6.5 amu^½ Å in mass-weighted distance, and give 2.19 eV to phonons, so the emission peaks at 3.04 eV. Of that relaxation, 0.52 eV is the correction for the cell's size, mostly for the ions' polarisation beyond it. The motion and its forces are only those within the cell. By the forces that set off that motion, the phonons' mean energy is 40 meV, and so the Huang–Rhys factor is 54. That makes the band 0.70 eV wide at half its height in the cold, and 0.87 eV at 300 K. The two states' parabolas cross 1.1 eV up, which is the classical barrier to capture without light. Any error in HSE06's gap passes into these energies.", "At a charge of +1 at least one starting structure didn't settle, or rearranged the whole cell, and is left out."], "on_the_method": {"known_error": "This sort of defect wasn't checked systematically, but donors' levels deeper than 0.1 eV were 0.4 eV from measured ones on average, and anion vacancies' 0.6 eV; formation energies were 0.5 eV off for Schottky and Frenkel pairs, nearly all in halides, and a like calculation of neutral oxygen vacancies was 0.8 eV off."}}, "run_times": {"this_property": ["Our DFT code, r²SCAN single point (8 atoms, 81 k-points): 8 s on 4 vCPUs (Intel Xeon).", "Our DFT code, HSE06 single point with band energies (8 atoms, 54 k-points, bands at 1 k-point): 19 s on 16 vCPUs (AMD EPYC).", "Our DFT code, r²SCAN single point with band energies (8 atoms, 128 k-points, bands at 4 k-points): 13 s on 4 vCPUs (Intel Xeon).", "Our DFT code, r²SCAN DFPT Γ-point phonons, permittivity and Born charges with their ground state (8 atoms, 81 k-points, further k-points of its own for the field's response): 20 s on 16 vCPUs (AMD EPYC).", "pydefect, finite-size charge corrections, 12 runs: 2 to 3 s each on 4 vCPUs, summing to 25 s.", "Its runs, timed or not, include those on the perfect crystal, and any on an element, but not those behind its hull of competing phases."]}}